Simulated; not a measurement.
{"formula": "ThCr2Ge2", "space_group": "I4/mmm", "property": "surface energy and work function", "of": {"face": "(0 0 1)", "terminations": ["Th, with Ge at 1.25 Å beneath it as cut", "Ge, with 2 Cr at 1.44 Å beneath it as cut"]}, "method": {"name": "r²SCAN on a slab", "program": "dft", "known_error": "In our r²SCAN tests on four faces of Fe and Ni, work functions were 0.25 to 1.0 eV too low, and Fe's mean surface energy matched measurement; other magnets' are untested."}, "notes": ["The slab was started in the crystal's magnetic order, and no other was tried at the face.", "The surface stress is rough: in our test on one face of a metal, it went from 0.8 to 1.9 N/m with the mesh and the thickness.", "The moments are sizes, for each element's outermost atoms, however deep those lie. Each is within a sphere whose radius is about 0.4 of its atom's shortest bond, so a change in that bond at the face changes the value by that alone.", "The cut breaks 22.7 Th–Cr (3.41 Å), 22.7 Th–Ge (3.22 Å) and 5.7 Ge–Ge (2.51 Å) bonds per nm², for the two new faces together.", "The slab's two sides differ, so its energy and stress are their means, and any pair of numbers is in the order of the terminations.", "The slab is bare and stoichiometric. A learned potential (PET-OMat) chose its cut and starting positions, from which r²SCAN relaxed it, with its middle held. A reconstruction may have been missed, and no other thickness was tried.", "The values leave out spin–orbit coupling.", "The remaining notes are on the crystal's structure and ground state.", "r²SCAN can give a metal moments that are too large, or that the real one lacks, and can choose the wrong order.", "r²SCAN's large moments on Cr made several metals' volumes over 5% too large in our tests."], "values": {"mean_surface_energy_J_per_m2": 1.88, "work_function_eV": [2.72, 4.94], "mean_tensile_surface_stress_averaged_over_directions_N_per_m": -0.1, "outer_atoms_move_out_from_slab_middle_A": [{"Th": -0.41}, {"Ge": -0.15}], "moment_within_spheres_of_topmost_atoms_μB": [{"Cr": 3.12}, {"Cr": 3.05}], "their_moment_within_spheres_in_the_crystal_μB": [{"Cr": 3.17}, {"Cr": 3.17}]}, "structure": {"cell": {"a": 4.197, "c": 10.775}, "sites": [["Th", "2a", 0, 0, 0], ["Cr", "4d", 0, 0.5, 0.25], ["Ge", "4e", 0, 0, 0.3835]], "relaxed_in": "r²SCAN", "starting_structure": "a calculated one from the Materials Project", "slab": {"atoms": 10, "thickness_A": 10.8, "surface_cell": {"a": 4.2, "b": 4.2, "gamma": 90.0}}}, "ground_state": {"method": "r²SCAN", "program": "dft", "energy_above_hull_meV_per_atom": 0, "magnetic_order": "antiferromagnetic"}, "notes_on_the_results": {"notes": ["Another cut of this face gives 1.69 J/m²."]}, "run_times": {"this_property": ["The learned potential PET-OMat, first guess at the structure, which DFT may not use (5 atoms): 8 s on 4 vCPUs (Intel Xeon).", "The learned potential PET-OMat, screening and relaxations of candidate slabs, 3 runs (at most 96 atoms): from 24 s (1 face) to 2.7 min (13 faces) on 16 vCPUs, summing to 3.8 min.", "r²SCAN relaxation in a fixed cell, 5 runs (spin-polarised, cell with vacuum): from 15 s (10 atoms, 81 k-points, 4 steps) to 4.2 min (20 atoms, 45 k-points, 7 steps) on 16 vCPUs, summing to 11 min.", "r²SCAN single point, 10 runs (spin-polarised): from 16 s (5 atoms, 13×13×13 k-mesh) to 6.2 min (30 atoms, 65 k-points, cell with vacuum) on 16 vCPUs, summing to 19 min.", "Together these used 9.0 vCPU-hours.", "These runs were for 5 cuts of its faces together."]}}